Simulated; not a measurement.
{"formula": "Nb3Se5Cl7", "space_group": "P2_1/m", "property": "relaxed structure and ground state", "method": {"name": "PBE+D3", "program": "dft", "in_general": "The crystal is relaxed with density functional theory in a plane-wave PAW code, using PBE+D3, with spin. That is PBE, a GGA functional, with the D3(BJ) correction for dispersion forces. DFT starts from a learned potential's guess (PET-MAD or PET-OMat) where that lies near the starting structure, and from the starting structure too where the guess goes far. A few collinear magnetic orders are tried wherever a moment survives, and the relaxation keeps the starting symmetry unless such an order lowers it. All this is at 0 K, for perfectly ordered crystals, without zero-point energy, spin–orbit coupling or a Hubbard U."}, "values": {"volume_Å3_per_atom": 24.45, "density_g_per_cm3": 4.17, "formation_energy_eV_per_atom": -1.05, "band_gap_eV": 0.85, "least_direct_gap_eV": 0.9, "magnetic_order": "none"}, "structure": {"cell": {"a": 7.532, "b": 12.611, "c": 8.073, "beta": 106.95}, "sites": [["Nb", "2e", 0.0957, 0.25, 0.0163], ["Nb", "4f", 0.477, 0.1106, 0.4397], ["Se", "2e", 0.0731, 0.25, 0.7286], ["Se", "4f", 0.2084, 0.5305, 0.3681], ["Se", "4f", 0.3081, 0.0263, 0.6527], ["Cl", "2e", 0.2063, 0.25, 0.3689], ["Cl", "2e", 0.553, 0.25, 0.6837], ["Cl", "2e", 0.6807, 0.25, 0.3541], ["Cl", "4f", 0.1116, 0.6163, 0.9658], ["Cl", "4f", 0.3558, 0.1168, 0.0977]], "relaxed_in": "PBE+D3", "starting_structure": "a measured one from the Crystallography Open Database", "before_relaxation": {"space_group": "P2_1/m", "cell": {"a": 7.599, "b": 12.675, "c": 8.051, "beta": 106.27}, "sites": [["Nb", "2e", 0.0939, 0.25, 0.0223], ["Nb", "4f", 0.4767, 0.11, 0.4392], ["Se", "2e", 0.0697, 0.25, 0.7369], ["Se", "4f", 0.213, 0.5303, 0.3756], ["Se", "4f", 0.315, 0.0265, 0.657], ["Cl", "2e", 0.2108, 0.25, 0.375], ["Cl", "2e", 0.5545, 0.25, 0.6819], ["Cl", "2e", 0.6762, 0.25, 0.3532], ["Cl", "4f", 0.1094, 0.6164, 0.9596], ["Cl", "4f", 0.354, 0.1182, 0.0983]]}}, "measured": ["Measured at an unlisted temperature: a = 7.599 Å, b = 12.675 Å, c = 8.051 Å and β = 106.27° (Rijnsdorp and Jellinek, Journal of Solid State Chemistry 28, 149, 1979; COD 1525157). The relaxed volume is 1.5% smaller. In the measured cell, the relaxed fractional coordinates put every atom within 0.08 Å of its measured place."], "notes_on_the_results": {"notes": ["Relaxed Nb₃Se₅Cl₇: space group P2_1/m, 30 atoms in the primitive cell, 24.45 Å³ per atom, 4.17 g/cm³", "Neighbours: Nb1 has 1 Se at 2.28 Å and 5 Cl (2 at 2.33, 2 at 2.52 and 1 at 2.72 Å) [NbSeCl₅ octahedron, uneven bonds, angles 76 to 102°]. Nb2 has 4 Cl at 2.56 to 2.64 Å, 4 Se (1 at 2.62, 2 at 2.63 and 1 at 2.64 Å) and 1 Nb at 2.94 Å. Se1 has 1 Nb at 2.28 Å. Se2 and Se3 have 1 Se at 2.31 Å and 2 Nb at 2.62 to 2.64 Å. Cl1 has 3 Nb (2 at 2.63 and 1 at 2.72 Å). Cl2, Cl3 and Cl5 have 2 Nb at 2.52 to 2.64 Å (86 to 107° apart). Cl4 has 1 Nb at 2.33 Å.", "The strongest bonds, judged by their lengths, form chains, and the shortest contact between those is Se–Cl at 3.30 Å.", "Formation energy: −1.050 eV per atom, from bcc Nb (space group Im-3m), trigonal Se (space group P3_121) and Cl₂ molecules.", "Magnetism: no moments. No lower state came from starting with parallel or opposed spins.", "Band gap (PBE+D3): 0.85 eV, indirect, from the zone-boundary point k = (0.5, 0, 0) to the zone-boundary point k = (0, 0, 0.5). The least direct gap is 0.90 eV, at the zone-boundary point k = (0.5, 0, 0). Here k is in the reciprocal axes of the conventional cell."]}, "run_times": {"this_calculation": ["PBE+D3 single point, 2 runs (30 atoms): 11 s (20 k-points, light settings) and 29 s (12 k-points, spin-polarised) on 4 vCPUs (AMD EPYC).", "PBE+D3 single point, 2 runs (30 atoms): 19 s (20 k-points, spin-polarised, light settings) and 32 s (64 k-points) on 16 vCPUs.", "PBE+D3 relaxation, 3 runs (30 atoms): from 12 s (32 k-points, 2 steps) to 53 s (12 k-points, 9 steps) on 16 vCPUs, summing to 79 s.", "PBE+D3 single point with band energies, 3 runs (30 atoms, 32 k-points): from 10 s (bands at 20 k-points) to 33 s (bands at 96 k-points) on 16 vCPUs (AMD EPYC), summing to 58 s.", "s-dftd3, D3 dispersion energies at several volumes (30 atoms): 1 s on 4 vCPUs (Intel Xeon).", "Together these used 53 vCPU-minutes."]}}